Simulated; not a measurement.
{"formula": "MgSn3Cl8", "space_group": "C222", "property": "Bader charges", "method": {"name": "r²SCAN+rVV10, with Bader's analysis of the density", "program": "our DFT code", "known_error": "In our tests on over 100 crystals, our DFT code's and VASP's mean charges of an element differed by 0.01 e in the median, and by about 0.3 e at most, in perchlorates, where our DFT code's match a calculation with all the electrons."}, "notes": ["Sites are numbered by element in the order of the structure's list, and are given only where an element's atoms differ by 0.05 e or more.", "A Bader charge is not an oxidation state: in a salt it's usually smaller, and in an alloy it also counts how the atoms share the space.", "Our own script averages the atoms' charges, and gives any maximum of the density on a bond between two like atoms of a non-metal or metalloid to those atoms.", "The values leave out spin–orbit coupling.", "The remaining notes are on the crystal's structure and ground state.", "The gap of a halide in r²SCAN+rVV10 is typically 25 to 35% too narrow, by our tests.", "With spin–orbit coupling a gap in r²SCAN+rVV10 is usually too narrow, so it needn't be nearer the real one than the gap without."], "values": {"mean_charges_e": {"Mg": 1.74, "Sn": 1.35, "Cl": -0.72}, "charges_of_unlike_sites_e": {"Cl1": -0.74, "Cl2": -0.68, "Cl3": -0.73}, "mean_basin_volumes_Å3": {"Mg": 5.6, "Sn": 22.4, "Cl": 33.9}}, "structure": {"cell": {"a": 7.773, "b": 11.45, "c": 8.039}, "sites": [["Mg", "2a", 0, 0, 0], ["Sn", "2d", 0, 0, 0.5], ["Sn", "4k", 0.25, 0.25, 0.2434], ["Cl", "4g", 0, 0.2195, 0], ["Cl", "4h", 0, 0.2483, 0.5], ["Cl", "8l", 0.2302, 0.0026, 0.222]], "relaxed_in": "r²SCAN+rVV10", "starting_structure": "a calculated one from the Alexandria database"}, "ground_state": {"method": "r²SCAN+rVV10", "program": "our DFT code", "energy_above_hull_meV_per_atom": 89, "magnetic_order": "none"}, "notes_on_the_results": {"notes": ["The basins leave out 4% of the cell, where the density is under 0.001 electrons per bohr³."]}, "run_times": {"this_property": ["Our DFT code, r²SCAN+rVV10 single point with Bader charges (12 atoms, 128 k-points): 46 s on 4 vCPUs (Intel Xeon)."]}}